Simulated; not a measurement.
{"step": "Ru(PhEt)(chd)* + O* → Ru(chd)* + cyclo[C(CH2CH3)(O)CHCHCHCHCH]*", "covered_by": "O*, 12 in the cell, or 7.5 a nm²", "abbreviations": {"PhEt": "ethylbenzene, C8H10", "chd": "1,3-cyclohexadiene, C6H8"}, "face": "Ru(0001)", "about": "Part of a network of reactions for the thermal atomic layer deposition of Ru on itself. The slab was cut from the crystal at rev-vdW-DF2's lattice (a = 2.711, c = 4.276 Å), and is 6.4 Å thick, with its lowest 50% of atoms held. In rev-vdW-DF2's tests of this slab with Cl, CO and an adatom, a finer k-mesh than the energies' moved an energy of adsorption by up to 0.01 eV (0.5%), a wider cell (where the site was the same) by 0.01 eV (0.6%), and more held layers by 0.07 eV (3.3%), where the percentages are of those energies' mean size.", "method": "Plane-wave PAW DFT in our DFT code. rev-vdW-DF2 made the structures and vibrations, from starts that learned potentials proposed, and r²SCAN+rVV10, optB88-vdW and RPBE are single points on those structures. optB88-vdW is close kin to rev-vdW-DF2, so their agreement shows little. RPBE has no dispersion, so it binds large fragments too weakly, to the slab and to each other. A star marks what is adsorbed. Energies are electronic, with no zero-point energy unless they say so. PET-MAD ran with D3 dispersion. The slab is Ru100, with its lowest 50 atoms held, in a cell of 1.59 nm² by 27.5 Å, with a dipole correction. Its k-mesh is 2×2 shifted for structures and 3×3 shifted for energies, which are extrapolated from a Gaussian smearing of 0.2 eV. Each energy had a search for lower electronic states. rev-vdW-DF2's also tested for a magnet, and the other methods have spin only where it found one. In a bond or a structure the slab's atoms are marked (s) and the layer's (l), and z is from the slab's highest atom under the layer alone. Atoms count as bonded within 1.22 times the sum of their covalent radii plus 0.1 Å, and hollows of different stacking aren't told apart. Wavenumbers are with the slab held still, so by the reduced mass the stretch of a bond to one of its atoms is too low, by up to about half where that atom is much the lighter. The layer is held still too, so the stretch of a heavy atom's bond to one of its light atoms can be several times too low. The layer's copies are spectators, and whatever the equation names is added to them. Every structure has that same count, which stay whole on the slab but are arranged anew, and its energy is taken against the layer alone, as its own search arranged it, which needn't be the lowest way. What is added can squeeze the spectators into the rest of a small cell, which can cost more than on a wide face at this coverage. Only a metal atom that is added, bare or in a complex, may bond to spectators, and not if one of its ligands is their like. Any other bond to one counts as another species, and so as another step. Whether such a layer would form, or last at a process's temperature, isn't tested here. Each reactant and product is at its lowest found, in a cell of its own with the whole layer. But Ru(PhEt)(chd)* was sought by landing the free molecule, so a lower form may lie behind a barrier. A path may pass through such a form, and the values still count from the given one.", "the_layer_alone_in_rev-vdW-DF2": {"copies_by_their_bonds": {"O to 3 Ru": 12}}, "search": "The learned potential PET-MAD began 64 scans, and refined the lowest. DFT tried 1 of its lowest paths, and a lower one may exist. Moves between sites, of the spectators too, are taken to be faster than the step.", "known_errors": ["Against 15 barriers of small molecules on Ru, Rh, Ir and NiAl, derived from measurements (three are those of functionals that match molecular beams, one of them RPBE), the mean absolute error was 0.41 eV (46% of the mean size) in rev-vdW-DF2, 0.50 (55%) in r²SCAN+rVV10, 0.35 (39%) in optB88-vdW and 0.16 (18%) in RPBE. On average rev-vdW-DF2 put the 7 from the gas 0.56 eV (77%) too low, the 5 splittings on the surface 0.29 eV (31%) too low and the 3 recombinations 0.28 eV (22%) too high. In rev-vdW-DF2, 29 differences between them of over 0.2 eV (0.87 on average) were 58% off, and 86% had the right sign. So rev-vdW-DF2 missed our pass mark (0.2 eV and 25%, with differences under 50% off and 85% right in sign). RPBE met it. Trends between faces are barely tested. No measured case had a halogen, a precursor or a large ligand, or was on Mo or a silicide.", "In all 26 whole reactions that were checked against tabulated enthalpies (of metal halides, carbonyls and RuO₄), all four methods put the way from the gaseous precursor to the film too far uphill, by a mean 1.6 to 1.9 eV a molecule (47% to 57% of the mean size). Their spread doesn't show this error, and how it's shared among the steps is unknown.", "That check is of clean faces. Among spectators only two values were checked, water's binding among O on Ru and CO's barrier to burning among O on Rh (with 0.44 of a layer, against the measured 0.5), and the mean absolute error was 0.18 eV (20% of the mean size) in rev-vdW-DF2, 0.33 (37%) in r²SCAN+rVV10, 0.18 (21%) in optB88-vdW and 0.27 (30%) in RPBE. These are too few for a pass.", "A lower arrangement may exist. A fragment that is no step's reactant has seldom had such a start.", "Of 161 random states and tops on covered faces, a search twice as long from another seed found one lower by over 0.1 eV for 29 (18%), by 1.12 eV at most, and only a higher one for 25. It found one for 1 of the 2 that had none.", "In 14 random cases with no spin in the narrower cells, VASP's r²SCAN+rVV10 gave the saddles' heights over their two ends within 0.008 eV of this program's on average (1.0% of their mean size), and 0.04 eV at worst."], "outcome": "On the lowest proposed path DFT couldn't converge this step's saddle, so the barrier is only an estimate, which may be too high or too low. The top is no stationary point: DFT relaxed it with its reacting coordinates held where PET-MAD's path was highest, and with springs on any other bond within the adsorbate that was about to part. ", "in_rev-vdW-DF2": {"apart": {"Ru(PhEt)(chd)*": "C to 1 Ru (×3)", "O*": "O to 3 Ru"}, "at_the_top": {"bonds_to_the_slab_Å": {"Ru1–Ru(s)": [2.56, 2.66, 2.87], "O34–Ru(s)": [2.02]}, "own_bonds_Å": {"C2–C6": 1.53, "C6–C9": 1.57, "C9–C10": 1.5, "C10–C12": 1.36, "C12–C14": 1.42, "C14–C16": 1.4, "C9–C18": 1.5, "C16–C18": 1.38, "Ru1–C20": 2.16, "Ru1–C22": 2.14, "C20–C22": 1.44, "Ru1–C24": 2.29, "C22–C24": 1.42, "C24–C26": 1.52, "C26–C29": 1.53, "Ru1–C32": 2.19, "C20–C32": 1.43, "C29–C32": 1.51, "C9–O34": 1.41}, "bader_charge_e": 0.36, "bader_charges_e": {"Ru1": 0.53, "C2": 0.02, "C6": 0.04, "C9": 0.52, "C10": -0.03, "C12": 0.0, "C14": 0.0, "C16": 0.03, "C18": -0.04, "C20": -0.12, "C22": -0.11, "C24": -0.1, "C26": 0.04, "C29": 0.05, "C32": -0.09, "O34": -0.97}, "work_function_eV": {"the_layer_alone": 6.06, "with_it": 4.64}, "wavenumbers_cm-1": "36 44 47 59 77 88 95 107 117 127 144 161 162 167 214 224 240 246 307 315 340 366 387 415 436 456 521 538 559 576 577 587 688 721 749 758 787 803 812 845 862 886 891 899 904 910 953 967 974 979 991 995 1004 1009 1016 1050 1067 1089 1100 1115 1138 1154 1165 1210 1213 1259 1261 1295 1319 1322 1338 1360 1381 1400 1401 1410 1414 1415 1437 1440 1444 1449 1496 1572 2892 2904 2929 2943 2981 2995 2997 3024 3036 3037 3058 3075 3079 3088 3092 3106 3113 3125", "to_the_nearest_spectators_Å": ["Ru1–O(l) 2.05", "H27–O(l) 2.05", "H31–O(l) 2.29"]}}, "notes": ["Some of the clean face's values are from a cell of another width.", "The clean face's top is no saddle.", "The two faces' tops are bound in unlike ways, so their difference includes a change of path."], "run_times": ["a search for a fragment's layers with the learned potential PET-MAD (137 atoms): 3,325 s on 16 vCPUs (AMD EPYC).", "anneals by molecular dynamics, and relaxations with a learned potential, and not DFT (112 atoms): 113 s on one shared H100.", "relaxations with a learned potential, and not DFT (112 atoms): 1 s on one shared H100.", "rev-vdW-DF2 relaxation of a slab in our DFT code, 4 runs (112 atoms): 83 to 99 s each on 16 vCPUs (AMD EPYC).", "rev-vdW-DF2 single point on a slab in our DFT code, with a search for lower electronic states, 3 runs (112 atoms): 66 to 700 s each on 16 vCPUs (AMD EPYC).", "a search for a fragment's poses with the learned potential PET-MAD (133 atoms): 677 s on 16 vCPUs (AMD EPYC).", "a search for a step's saddles with the learned potential PET-MAD, 2 runs (134 to 146 atoms): 7,939 to 10,204 s each on 16 vCPUs (AMD EPYC, Intel Xeon).", "a search for a fragment's poses among spectators with the learned potential PET-MAD (145 atoms): 494 s on 16 vCPUs (AMD EPYC).", "rev-vdW-DF2 search for a saddle and its ends in our DFT code, with the learned potential PET-MAD choosing the steps (146 atoms): 12,469 s on 16 vCPUs (AMD EPYC).", "r²SCAN+rVV10 single point on a slab in our DFT code, with a search for lower electronic states, 2 runs (112 to 146 atoms): 411 to 646 s each on 16 vCPUs (AMD EPYC).", "optB88-vdW single point on a slab in our DFT code, with a search for lower electronic states, 2 runs (112 to 146 atoms): 93 to 126 s each on 16 vCPUs (AMD EPYC).", "RPBE single point on a slab in our DFT code, with a search for lower electronic states, 2 runs (112 to 146 atoms): 111 to 143 s each on 16 vCPUs (AMD EPYC).", "a run of our DFT code that needed more memory (146 atoms): 496 s on 16 vCPUs (AMD EPYC).", "rev-vdW-DF2 single point on a slab in our DFT code, with a search for lower electronic states (146 atoms): 629 s on 32 vCPUs (AMD EPYC).", "rev-vdW-DF2 force constants of an adsorbate by finite differences in our DFT code, 6 runs (146 atoms): 1,402 to 5,642 s each on 16 vCPUs (AMD EPYC, Intel Xeon)."]}